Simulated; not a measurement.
{"material": "amorphous SiO₂/largely crystalline HfO₂ with an oxide layer of 75% Lu and 25% Ga", "family": "dipole layers between amorphous silica and largely crystalline hafnia", "design": {"dopant": "Ga", "codopant": "Lu", "share": 75}, "added_cations_1e14_per_cm2": {"Ga": 1.81, "Lu": 5.44}, "method": "Learned potentials made this structure. NEP89 quenched the two films, and PET-MAD relaxed them, and then, with every mass set to 25 u, melted the middle of the stack at 5000 K, held it at 3200 K for 4.5 ps, cooled it to 1400 K in 9 ps and then to 100 K, and relaxed it. r²SCAN at 500 eV (PAW, Γ point, dipole correction) then relaxed it for up to 12 steps, towards 0.12 eV/Å. Atoms tagged 0 stayed where the potentials put them, and those tagged 2 moved as one body. The undoped stacks' and crystalline oxides' values were calculated beforehand in the DFT code, with the same PAW files. A threshold shift is the vacuum step of a blank, which is the same stack with a layer of HfO₂, less this stack's.", "check_against_measurements": "This method missed its check: for six elements, differences between mean shifts were 0.32 V off, where 0.25 was allowed and predicting no change gives 0.44. That supports a large change's direction, and not its size. The other quantities are unchecked. No measured shift was compared for Ga. No measured shift was compared for Lu.", "limits": "There is no silicon channel, gate metal or fixed charge, and the layer was put at the interface by hand. The potentials have no explicit long-range electrostatics. PET-MAD's energies favour large dipoles more than r²SCAN's do, so it probably exaggerates differences between layers. The slab's free faces can set its gap. The melt's height is fixed by an assumed volume for each oxide, which the added thickness mostly repeats.", "note": "This is one small glass. Its step scatters from glass to glass by 0.6 to 1.2 V, depending on the layer, so only the mean of many is a prediction. A state's shares are as the DFT code divides it among the atoms, and another division would give other shares.", "zero_of_the_shifts": "The blank only adds HfO₂ to HfO₂, which should shift nothing, yet its vacuum step lies 0.26 ± 0.05 V from that of the stack with no layer, for an unknown cause. So the zero of these shifts is unsure by about that much, and those from the blank were mostly more negative than the measured ones. This layer's mean shift is negative from the blank and positive from the stack with no layer, so the calculation doesn't show which way it moves a threshold.", "threshold_shift_of_all_cells_V": {"mean": -0.138, "standard_error": 0.07, "cells": 128, "mean_from_the_stack_with_no_layer": 0.127}, "r2SCAN": {"vacuum_step_hafnia_less_silica_eV": -1.941, "slab_gap_eV": 2.495, "highest_filled_state_shares": {"O": 0.94, "Si": 0.06, "Hf": 0.0, "Lu": 0.0, "Ga": 0.0}, "lowest_empty_state_shares": {"O": 0.4, "Si": 0.0, "Hf": 0.6, "Lu": 0.0, "Ga": 0.0}, "threshold_shift_V": 1.193, "largest_force_left_eV_per_angstrom": 0.071, "dopants": {"Ga": {"effective_coordination_number": 4.9, "oxygen_bond_angstrom": 1.932, "share_of_its_oxygens_on_Si": 0.1, "share_of_its_oxygens_on_Hf": 0.9}, "Lu": {"effective_coordination_number": 4.95, "oxygen_bond_angstrom": 2.204, "share_of_its_oxygens_on_Si": 0.7, "share_of_its_oxygens_on_Hf": 0.48}}, "Si_O_Si_bridges": 38, "oxygens_on_one_Si": 19, "O_O_bonds": 0}, "structure_from_the_learned_potentials": {"cell_angstrom": [10.5, 10.5, 29.0], "elements": "O Si Si O Si Si O O O O O O O O Si Si O Si O O Si O Si O O O O O O O O O Si Si Si Si O Si O O O O O O O O O Si Si Si O O Si O Si Si Si O O Si O Si O O O O O O O O Si O O O O Hf O Hf Hf O O Hf O O Hf O O O O O O O O O Hf O O O O Hf Hf O Hf Hf Hf O O Hf O Hf O O Hf Hf Hf O Hf O Hf Hf O Hf O O O O O O O O O O O O Hf O O Hf O O Hf Hf O O O O Lu Ga O O Lu O O O Lu Ga O O Lu O Lu O Lu O", "tags": "00111101010010011110101010000111100000111001111110000100010111100000100121211221211121122222111212121221122221222221121211111112212111122221121211111111111111111111", "positions_angstrom": [[3.792, 8.636, 7.826], [7.759, 6.128, 6.093], [9.218, 1.01, 9.288], [7.187, 8.625, 11.969], [10.455, 8.794, 9.138], [1.647, 8.451, 15.382], [2.529, 9.743, 5.897], [4.201, 5.158, 10.038], [0.84, 8.974, 7.7], [9.705, 7.371, 9.115], [9.82, 1.981, 8.229], [0.315, 0.647, 6.209], [9.128, 6.673, 12.283], [5.934, 2.507, 5.803], [5.158, 8.145, 8.568], [8.128, 7.755, 12.963], [7.458, 2.547, 12.526], [3.094, 1.46, 9.255], [2.658, 2.833, 9.821], [5.305, 6.587, 8.185], [9.676, 3.991, 16.032], [7.894, 6.068, 7.704], [4.74, 5.296, 11.539], [7.062, 10.428, 5.757], [6.211, 2.495, 10.28], [6.581, 5.103, 5.645], [7.075, 1.338, 7.955], [5.059, 8.904, 5.52], [7.426, 7.683, 5.684], [5.205, 8.22, 10.148], [5.332, 7.056, 16.26], [6.364, 0.01, 10.278], [5.938, 2.449, 11.874], [0.003, 4.905, 6.232], [1.467, 10.311, 6.982], [2.9, 5.617, 6.026], [6.392, 8.9, 7.825], [5.436, 4.038, 6.11], [2.044, 3.111, 13.515], [6.185, 5.946, 11.684], [9.008, 1.633, 10.698], [0.161, 3.307, 6.079], [8.515, 2.015, 5.906], [5.032, 3.761, 12.242], [1.031, 9.903, 15.049], [0.535, 9.155, 10.6], [2.46, 0.224, 13.047], [9.147, 2.182, 12.288], [6.023, 1.252, 9.238], [7.073, 1.446, 6.336], [10.377, 5.223, 7.831], [4.625, 1.343, 8.534], [3.629, 8.592, 6.19], [8.737, 4.938, 9.88], [6.535, 8.962, 6.186], [9.963, 1.967, 6.609], [4.356, 5.309, 8.45], [10.088, 5.184, 15.001], [9.2, 5.596, 5.511], [3.731, 0.269, 12.075], [3.342, 0.35, 10.513], [5.908, 9.209, 11.193], [9.231, 9.98, 8.961], [1.372, 5.433, 5.558], [4.016, 4.548, 5.439], [2.956, 5.472, 7.652], [5.168, 4.098, 7.726], [2.117, 0.875, 8.056], [4.716, 9.448, 12.282], [3.246, 7.139, 5.618], [9.157, 5.873, 8.684], [9.753, 3.668, 12.478], [4.197, 7.57, 23.561], [2.727, 5.195, 14.914], [0.7, 10.384, 23.516], [5.718, 0.287, 19.364], [2.075, 1.207, 17.387], [0.699, 3.764, 22.026], [4.2, 9.016, 22.039], [3.708, 2.329, 15.609], [5.952, 5.179, 21.544], [2.473, 5.124, 19.359], [5.695, 7.197, 18.867], [0.267, 2.785, 15.926], [4.199, 3.764, 22.028], [0.703, 7.718, 16.523], [2.537, 3.653, 17.995], [5.951, 10.429, 21.554], [0.698, 5.13, 23.501], [7.697, 10.384, 23.515], [7.701, 5.131, 23.501], [2.45, 5.178, 21.545], [5.382, 4.962, 14.621], [3.229, 8.348, 15.717], [2.357, 0.021, 19.405], [7.697, 2.326, 23.557], [7.471, 6.884, 14.217], [7.697, 7.571, 23.559], [0.656, 1.232, 19.604], [5.948, 6.426, 23.131], [6.708, 5.677, 15.906], [4.197, 2.324, 23.559], [0.699, 9.018, 22.041], [0.704, 2.579, 18.108], [7.482, 2.778, 18.028], [2.45, 2.649, 21.744], [9.449, 7.903, 21.749], [7.699, 9.017, 22.04], [9.448, 10.43, 21.559], [6.066, 5.384, 19.473], [5.948, 7.903, 21.748], [2.448, 10.43, 21.557], [9.448, 6.425, 23.131], [9.447, 1.182, 23.14], [2.449, 6.426, 23.131], [0.624, 9.262, 19.951], [9.563, 5.336, 19.459], [0.699, 2.326, 23.556], [7.494, 8.148, 18.314], [5.948, 1.179, 23.138], [4.181, 9.314, 19.835], [9.315, 0.185, 19.429], [3.238, 6.515, 18.286], [4.306, 4.389, 19.905], [0.665, 3.95, 19.861], [3.926, 1.328, 19.274], [5.726, 1.901, 17.726], [9.448, 2.651, 21.745], [4.203, 10.382, 23.513], [9.377, 9.134, 18.062], [4.2, 5.13, 23.501], [2.332, 9.073, 18.038], [0.63, 6.516, 19.169], [7.993, 6.544, 19.51], [4.185, 8.127, 17.741], [9.45, 5.178, 21.543], [5.947, 2.65, 21.745], [7.698, 3.765, 22.026], [2.45, 7.904, 21.749], [7.741, 3.97, 19.753], [3.839, 3.692, 14.18], [2.449, 1.181, 23.139], [7.648, 9.32, 19.952], [0.699, 7.57, 23.56], [8.074, 3.715, 16.0], [3.538, 5.766, 12.533], [1.101, 4.99, 13.422], [3.798, 2.251, 17.536], [5.954, 9.497, 17.805], [9.947, 1.03, 13.037], [8.084, 4.984, 11.75], [4.895, 1.394, 12.525], [9.156, 8.775, 13.722], [1.276, 7.554, 14.022], [9.558, 7.275, 15.254], [0.633, 8.207, 18.356], [9.878, 4.376, 17.647], [8.174, 6.892, 16.804], [0.461, 9.624, 12.735], [9.286, 1.726, 17.929], [4.033, 6.761, 14.468], [7.495, 1.285, 19.52], [1.709, 1.431, 14.969], [6.329, 4.606, 17.641]]}, "structure_after_r2SCAN": {"cell_angstrom": [10.5, 10.5, 29.0], "elements": "O Si Si O Si Si O O O O O O O O Si Si O Si O O Si O Si O O O O O O O O O Si Si Si Si O Si O O O O O O O O O Si Si Si O O Si O Si Si Si O O Si O Si O O O O O O O O Si O O O O Hf O Hf Hf O O Hf O O Hf O O O O O O O O O Hf O O O O Hf Hf O Hf Hf Hf O O Hf O Hf O O Hf Hf Hf O Hf O Hf Hf O Hf O O O O O O O O O O O O Hf O O Hf O O Hf Hf O O O O Lu Ga O O Lu O O O Lu Ga O O Lu O Lu O Lu O", "tags": "00111101010010011110101010000111100000111001111110000100010111100000100121211221211121122222111212121221122221222221121211111112212111122221121211111111111111111111", "positions_angstrom": [[3.792, 8.636, 7.826], [7.759, 6.128, 6.093], [9.198, 1.017, 9.283], [7.252, 8.723, 11.749], [10.432, 8.813, 9.1], [1.687, 8.986, 15.204], [2.529, 9.743, 5.897], [4.162, 5.12, 10.01], [0.84, 8.974, 7.7], [9.706, 7.378, 9.108], [9.82, 1.981, 8.229], [0.315, 0.647, 6.209], [9.311, 6.87, 12.042], [5.934, 2.507, 5.803], [5.158, 8.145, 8.568], [8.306, 7.964, 12.688], [7.533, 2.71, 12.465], [3.1, 1.435, 9.262], [2.676, 2.768, 9.903], [5.305, 6.587, 8.185], [9.64, 4.525, 15.749], [7.894, 6.068, 7.704], [4.788, 5.416, 11.439], [7.062, 10.428, 5.757], [6.254, 2.605, 10.222], [6.581, 5.103, 5.645], [7.075, 1.338, 7.955], [5.059, 8.904, 5.52], [7.426, 7.683, 5.684], [5.133, 8.292, 10.143], [5.325, 7.643, 15.911], [6.353, 0.093, 10.247], [6.002, 2.598, 11.821], [0.003, 4.905, 6.232], [1.467, 10.311, 6.982], [2.9, 5.617, 6.026], [6.392, 8.9, 7.825], [5.436, 4.038, 6.11], [2.021, 3.541, 13.271], [6.216, 6.088, 11.488], [9.08, 1.63, 10.719], [0.161, 3.307, 6.079], [8.515, 2.015, 5.906], [5.101, 3.918, 12.224], [0.908, 10.361, 14.956], [0.555, 9.254, 10.52], [2.555, 0.503, 13.006], [9.224, 2.388, 12.226], [6.021, 1.334, 9.225], [7.073, 1.446, 6.336], [10.377, 5.223, 7.831], [4.625, 1.343, 8.534], [3.629, 8.592, 6.19], [8.726, 4.949, 9.887], [6.535, 8.962, 6.186], [9.963, 1.967, 6.609], [4.356, 5.309, 8.45], [10.088, 5.708, 14.731], [9.2, 5.596, 5.511], [3.824, 0.388, 12.04], [3.392, 0.287, 10.491], [5.896, 9.293, 11.13], [9.196, 9.988, 8.94], [1.372, 5.433, 5.558], [4.016, 4.548, 5.439], [2.956, 5.472, 7.652], [5.168, 4.098, 7.726], [2.117, 0.875, 8.056], [4.76, 9.513, 12.312], [3.246, 7.139, 5.618], [9.157, 5.873, 8.684], [9.787, 3.895, 12.379], [4.166, 8.226, 23.246], [2.598, 5.7, 14.669], [0.669, 11.04, 23.201], [5.702, 0.898, 19.048], [2.004, 1.767, 17.168], [0.668, 4.42, 21.711], [4.169, 9.672, 21.724], [3.637, 2.796, 15.388], [5.92, 5.835, 21.23], [2.451, 5.733, 19.036], [5.687, 7.805, 18.555], [0.227, 3.324, 15.662], [4.167, 4.419, 21.714], [0.803, 8.126, 16.302], [2.506, 4.238, 17.703], [5.92, 11.085, 21.24], [0.667, 5.785, 23.186], [7.666, 11.039, 23.201], [7.67, 5.786, 23.186], [2.418, 5.834, 21.23], [5.289, 5.484, 14.424], [3.275, 8.963, 15.478], [2.321, 0.646, 19.085], [7.665, 2.982, 23.242], [7.628, 7.108, 13.93], [7.665, 8.226, 23.245], [0.614, 1.857, 19.35], [5.917, 7.082, 22.816], [6.663, 6.22, 15.614], [4.166, 2.98, 23.244], [0.668, 9.673, 21.727], [0.665, 3.178, 17.841], [7.451, 3.367, 17.738], [2.419, 3.305, 21.429], [9.418, 8.559, 21.435], [7.668, 9.673, 21.725], [9.417, 11.085, 21.245], [6.041, 5.995, 19.163], [5.917, 8.558, 21.434], [2.417, 11.086, 21.242], [9.417, 7.08, 22.816], [9.416, 1.838, 22.826], [2.417, 7.081, 22.816], [0.591, 9.889, 19.64], [9.526, 5.952, 19.15], [0.668, 2.982, 23.241], [7.471, 8.752, 18.019], [5.917, 1.834, 22.823], [4.164, 9.947, 19.53], [9.296, 0.791, 19.111], [3.246, 7.11, 17.983], [4.278, 5.01, 19.603], [0.626, 4.572, 19.552], [3.903, 1.95, 18.995], [5.703, 2.485, 17.437], [9.417, 3.306, 21.431], [4.172, 11.038, 23.198], [9.381, 9.7, 17.746], [4.169, 5.785, 23.187], [2.32, 9.654, 17.758], [0.606, 7.12, 18.906], [7.965, 7.168, 19.229], [4.192, 8.73, 17.427], [9.418, 5.834, 21.229], [5.916, 3.306, 21.43], [7.666, 4.421, 21.712], [2.418, 8.56, 21.434], [7.715, 4.594, 19.458], [3.751, 4.203, 14.021], [2.418, 1.836, 22.824], [7.622, 9.955, 19.633], [0.668, 8.226, 23.245], [8.044, 4.247, 15.69], [3.584, 5.983, 12.364], [1.028, 5.368, 13.113], [3.754, 2.819, 17.27], [5.94, 10.101, 17.492], [10.138, 1.375, 13.053], [8.105, 5.184, 11.764], [5.02, 1.473, 12.402], [9.248, 9.07, 13.414], [1.486, 8.141, 13.774], [9.593, 7.778, 15.113], [0.637, 8.795, 18.08], [9.824, 4.965, 17.347], [8.118, 7.465, 16.54], [0.598, 9.923, 12.552], [9.259, 2.307, 17.642], [3.926, 7.297, 14.174], [7.47, 1.907, 19.23], [1.585, 1.881, 14.691], [6.306, 5.173, 17.358]]}, "run_times": ["melt and quench of 2 cells with the learned potential PET-MAD, 64 runs (164 atoms): 2,304 to 6,166 s each on 4 vCPUs (AMD EPYC, Intel Xeon).", "r²SCAN relaxation, 128 runs (164 atoms): 111 to 1,505 s each on 16 vCPUs (AMD EPYC, Intel Xeon).", "HSE06 single point, 4 runs (164 atoms): 470 to 1,416 s each on 16 vCPUs (AMD EPYC, Intel Xeon)."]}